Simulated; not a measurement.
{"formula": "MgIrAsO6", "space_group": "P-31c", "property": "surface energy and work function", "of": {"face": "(0 0 0 1)", "termination": "half a plane of Mg, with 3 O at 1.21 Å beneath it as cut"}, "method": {"name": "r²SCAN on a slab", "program": "dft", "known_error": "In our r²SCAN tests on four faces of Fe and Ni, work functions were 0.25 to 1.0 eV too low, and Fe's mean surface energy matched measurement; other magnets' are untested."}, "notes": ["The slab was started in the crystal's magnetic order, and no other was tried at the face.", "The surface stress is rough: in our test on one face of a metal, it went from 0.8 to 1.9 N/m with the mesh and the thickness.", "The moments are sizes, for each element's outermost atoms, however deep those lie. Each is within a sphere whose radius is about 0.4 of its atom's shortest bond, so a change in that bond at the face changes the value by that alone.", "The cut leaves half of one plane on each side, and a face that ends in a whole plane can have very different values.", "The cut breaks 14.0 Mg–O (2.13 Å) bonds per nm², for the two new faces together.", "The slab is bare and stoichiometric. A learned potential (PET-OMat) chose its cut and starting positions, from which r²SCAN relaxed it. A reconstruction may have been missed, and no other thickness was tried.", "The values leave out spin–orbit coupling.", "The remaining notes are on the crystal's structure and ground state.", "Without a U, r²SCAN can turn an insulating oxide or halide with moments into a metal.", "The magnetic orders were compared without spin–orbit coupling, which is strong on Ir, and can change which is lowest.", "r²SCAN can give a metal moments that are too large, or that the real one lacks, and can choose the wrong order."], "caution": "Some of these results are doubtful; see the notes after them.", "values": {"surface_energy_J_per_m2": 0.77, "work_function_eV": 7.23, "tensile_surface_stress_averaged_over_directions_N_per_m": -3.5, "outer_atoms_move_out_from_slab_middle_A": {"Mg": -1.57}, "moment_within_spheres_of_topmost_atoms_μB": {"Ir": 0.73}, "their_moment_within_spheres_in_the_crystal_μB": {"Ir": 0.75}}, "structure": {"cell": {"a": 4.971, "c": 8.856}, "sites": [["Mg", "2b", 0, 0, 0], ["Ir", "2c", "1/3", "2/3", 0.25], ["As", "2d", "2/3", "1/3", 0.25], ["O", "12i", 0.0172, 0.3614, 0.6364]], "relaxed_in": "r²SCAN", "starting_structure": "a calculated one from the Alexandria database", "slab": {"atoms": 72, "thickness_A": 17.7, "surface_cell": {"a": 4.97, "b": 8.61, "gamma": 90.0}}}, "ground_state": {"method": "r²SCAN", "program": "dft", "energy_above_hull_meV_per_atom": 69, "magnetic_order": "antiferromagnetic"}, "notes_on_the_results": {"notes": ["Relaxing moves Mg atoms by up to 1.6 Å, so the values are of a face that has rearranged, and may no longer end as it was cut.", "The remaining notes are on the crystal's structure and ground state.", "Spin–orbit coupling takes the ground state's density of states at the Fermi level from 0.12 to 0.07 per eV per atom.", "By the formula's charges, its Ir has four 5d electrons, and in an octahedron spin–orbit coupling usually leaves such an ion with no moment (J = 0). So the real crystal may well have no moments on Ir, and no order of them. In our tests K₂OsBr₆ and Ba₂YIrO₆ kept their moments even with the coupling, though both are really non-magnetic (Warzanowski et al., doi:10.1103/PhysRevB.108.125120, 2023; and Hammerath et al., arXiv:1707.06027, 2017)."]}, "run_times": {"this_property": ["The learned potential PET-OMat, first guess at the structure, which DFT may not use (18 atoms): 16 s on 4 vCPUs (AMD EPYC).", "The learned potential PET-OMat, screening and relaxations of candidate slabs, 4 runs: from 89 s (at most 96 atoms, 1 face) to 6.8 min (at most 96 atoms, 11 faces) on 16 vCPUs, summing to 14 min.", "r²SCAN relaxation in a fixed cell, 3 runs (spin-polarised, cell with vacuum): from 3.7 min (72 atoms, 40 k-points, 7 steps) to 12 min (54 atoms, 40 k-points, 12 steps) on 16 vCPUs, summing to 26 min.", "r²SCAN single point, 6 runs (spin-polarised): from 4.3 min (72 atoms, 77 k-points, cell with vacuum) to 8.1 min (18 atoms, 1,232 k-points) on 16 vCPUs, summing to 37 min.", "r²SCAN single point with band energies (72 atoms, 55 k-points, bands at 22 k-points, spin-polarised, cell with vacuum): 4.0 min on 16 vCPUs (AMD EPYC).", "Together these used 22 vCPU-hours.", "These runs were for 3 cuts of its faces together."]}}